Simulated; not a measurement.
{"formula": "YCo6Sn6", "space_group": "Immm", "property": "electric field gradients and quadrupole couplings", "method": {"name": "r²SCAN", "program": "dft", "known_error": "In our tests on 74 crystals, none a known magnet or with a U, 83 quadrupole couplings lay typically 10% from the measured ones, but small ones can be far off, and in four salts with nearly degenerate d orbitals Fe's Mössbauer splittings were mostly 1.6 to 3 times too large."}, "notes": ["The gradients are for atoms at rest. Vzz is the tensor's principal value of largest size. A coupling is the size of eQVzz/h, for the isotope's tabulated quadrupole moment Q (Stone, IAEA, INDC(NDS)-0833, 2021). A site's number counts its element's sites in the structure's order.", "Spin–orbit coupling is left out, which can move the gradients at and beside Sn. In our tests it moved some heavy elements' by next to nothing, and Bi's in Bi₂Se₃ by over half.", "The gradients are those of the magnetic state, whose order, uneven filling of the orbitals or slight distortion can give a site a gradient or an asymmetry that the structure's symmetry forbids. Where it makes a site's atoms differ, the largest is given. An NQR line leaves out the hyperfine field of that order, which would split it.", "The remaining notes are on the crystal's structure and ground state.", "r²SCAN puts the magnetic metals Cr, Fe and Co too low in energy beside many of their compounds, so one that has been made can seem unstable, most of all where that element is among its competing phases. r²SCAN puts grey tin, the reference for Sn, about 0.1 eV per atom too far below white tin, the metal (against the real difference in Mehl et al., arXiv:2010.07168). So a metal's formation energy can be about 0.1 eV too high for each Sn atom, as our fit to measured intermetallics also finds, with a wide scatter. That changes its energy above the hull only where elemental Sn is a competing phase.", "r²SCAN can give a metal moments that are too large, or that the real one lacks, and can choose the wrong order."], "caution": "Some of these results are doubtful; see the notes after them.", "values": {"sites": {"Y": {"Vzz_1e21_V_per_m2": -2.63, "asymmetry": 0.44}, "Co1": {"Vzz_1e21_V_per_m2": 5.14, "asymmetry": 0.94, "Vzz_axis": "along a", "isotope": "59Co", "quadrupole_coupling_size_MHz": 52.2, "highest_NQR_line_MHz": 10.1}, "Co2": {"Vzz_1e21_V_per_m2": 4.76, "asymmetry": 0.8, "Vzz_axis": "at 87° to its shortest bond (to Sn)", "isotope": "59Co", "quadrupole_coupling_size_MHz": 48.3, "highest_NQR_line_MHz": 9.64}, "Sn1": {"Vzz_1e21_V_per_m2": -7.27, "asymmetry": 0.14}, "Sn2": {"Vzz_1e21_V_per_m2": -18.9, "asymmetry": 0.83}, "Sn3": {"Vzz_1e21_V_per_m2": 14.6, "asymmetry": 0.86}}}, "structure": {"cell": {"a": 5.405, "b": 8.668, "c": 9.308}, "sites": [["Y", "2a", 0, 0, 0], ["Co", "4h", 0, 0.2489, 0.5], ["Co", "8k", 0.25, 0.25, 0.25], ["Sn", "4g", 0, 0.3371, 0], ["Sn", "4i", 0, 0, 0.3364], ["Sn", "4j", 0.5, 0, 0.1678]], "relaxed_in": "r²SCAN", "starting_structure": "a calculated one from the Alexandria database"}, "ground_state": {"method": "r²SCAN", "program": "dft", "energy_above_hull_meV_per_atom": 105, "magnetic_order": "antiferromagnetic"}, "notes_on_the_results": {"notes": ["By Löwdin's projections, Co1's d orbitals hold 7.91 electrons, and dxy + dx²−y² − (dxz + dyz)/2 − dz² is +0.17, with z along the axis of Vzz; Co2's d orbitals hold 7.91 electrons, and dxy + dx²−y² − (dxz + dyz)/2 − dz² is +0.16, with z along the axis of Vzz. These counts move charge from anions to cations, so they compare only between sites with like neighbours, and to about 0.03 electron. A positive imbalance makes Vzz more positive, but uneven p orbitals, which aren't counted, often outweigh it.", "At Y, Sn1, Sn2 and Sn3, a coarser mesh of k-points may change the gradient by up to a quarter, or by 0.04 × 10²¹ V/m² where it is small.", "Where the asymmetry is near 1, Vzz's sign and axis say little."]}, "run_times": {"this_property": ["r²SCAN single point with electric field gradients, 2 runs (26 atoms, spin-polarised): 1.8 min (128 k-points) and 2.8 min (224 k-points) on 16 vCPUs (Intel Xeon).", "r²SCAN single point (26 atoms, 250 k-points, spin-polarised): 3.2 min on 16 vCPUs (Intel Xeon).", "Together these used 2.1 vCPU-hours."]}}